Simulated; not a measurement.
{"formula": "NaPuSnBr6", "space_group": "P-31c", "property": "refractive index and optical absorption", "method": {"name": "r²SCAN+rVV10 by independent particles, moved to HSE06's gap, without excitons, local fields, phonons or spin–orbit coupling", "program": "dft", "known_error": "We have no test on magnets, and in our tests on 54 other crystals with direct gaps over 1.2 eV, it missed the refractive index measured below the gap by 3% on average."}, "notes": ["Spin–orbit coupling, which is left out, splits a partly filled f shell, and may change the gap and this spectrum markedly.", "The onsets share the error of HSE06's gap. We have no test on such magnets, and in our tests on four magnetic dioxides of actinides HSE06 missed the measured gap by 0.3 eV on average.", "The remaining notes are on the crystal's structure and ground state.", "A partly filled 5f shell has several states in r²SCAN, and a calculation can end in one that is up to 0.1 eV per atom above the lowest, with another gap and another ranking of the magnetic orders.", "r²SCAN puts the filled 5f levels of plutonium too high and the empty ones too low, so the real gap may be much wider than r²SCAN's, as it was by 1.5 to 2 eV in our tests of three dioxides.", "With spin–orbit coupling a gap in r²SCAN+rVV10 is usually too narrow, so it needn't be nearer the real one than the gap without.", "r²SCAN+rVV10 can choose the wrong magnetic order, or give one to a crystal that really has none."], "caution": "Some of these results are doubtful; see the notes after them.", "structure": {"cell": {"a": 7.289, "c": 12.883}, "sites": [["Na", "2c", "1/3", "2/3", 0.25], ["Pu", "2d", "2/3", "1/3", 0.25], ["Sn", "2b", 0, 0, 0], ["Br", "12i", 0.0037, 0.3455, 0.624]], "relaxed_in": "r²SCAN+rVV10", "starting_structure": "a calculated one from the Alexandria database"}, "values": {"refractive_index_at_long_wavelengths": 1.94, "electronic_permittivity": 3.76, "refractive_index_at_589_nm": 2.0, "refractive_index_at_589_nm_by_polarisation": {"across c": 2.0, "along c": 1.98}, "birefringence_at_long_wavelengths": 0.021, "birefringence_at_589_nm": 0.021, "abbe_number": 21, "onset_of_direct_absorption_at_1_per_μm_eV": 3.07, "onset_above_band_gap_eV": 0.29, "onset_of_direct_absorption_at_10_per_μm_eV": 4.72, "direct_absorption_at_589_nm_per_μm": 0, "efficiency_of_an_ideal_solar_cell_0.5_μm_thick_by_direct_absorption_percent": 2.8}, "ground_state": {"method": "r²SCAN+rVV10", "program": "dft", "energy_above_hull_meV_per_atom": 45, "magnetic_order": "ferromagnetic", "kind_of_order_is_decided_in_this_method": false}, "notes_on_the_results": {"notes": ["Every transition is moved up by 1.85 eV, which makes the least direct gap 2.90 eV, as in HSE06. The band gap in HSE06 is 2.78 eV, and without phonons nothing is absorbed between the two.", "The transition across r²SCAN+rVV10's least direct gap, at M, is forbidden or nearly so: its Kane energy 2|p|²/m is under 0.01 eV. The first transition at that point whose mean Kane energy is 1 eV or more lies 2.00 eV higher.", "The polarisations' onsets lie close together: their spread, from where one reaches 1 per μm to where all do, is 0.08 eV.", "Up to 10 eV, the mean ε₂, smoothed by 0.1 eV, has peaks of 0.24 at 3.2 eV, 0.43 at 4.2 eV, 5.4 at 5.8 eV and 5.4 at 7.4 eV.", "Sunlight (AM1.5G) offers 3.2 mA/cm² above the band gap of 2.78 eV, of which a film 500 nm thick on a mirror, with no reflection at its front, absorbs 1.2 by direct transitions. With only the radiative loss of a perfect absorber with that gap, a film's efficiency would be 2.8%. That is as uncertain as the absorption near the edge.", "The shift exceeds the gap that it corrects, so the strength of the absorption near the edge is uncertain. Where that absorption is strong, the index is uncertain too, even at long wavelengths. In a magnet one shift for all transitions is crude, and those within an ion's own shell, which colour many such crystals, are missing. Its magnetic order, with its orbitals, has less symmetry than the given structure, and so adds to any difference between polarisations. Domains, or warmth, would average that part out. With Pu, spin–orbit coupling could lower the edge by anything from almost nothing to about 1.2 eV, and no value from this spectrum is corrected for that. If p, d or f levels of Pu form a band edge, spin–orbit coupling mixes them, which can brighten a weak or forbidden transition, though not one that parity forbids. r²SCAN+rVV10 misplaces the f levels of Pu, so the transitions from or to them are unreliable.", "The order of its spins splits polarisations that the given structure makes alike, so the spread of the onsets is unsure, and the birefringence may owe something to that order.", "The remaining notes are on the crystal's structure and ground state.", "The ground state's moments on plutonium are the spins alone, without the orbital moments that spin–orbit coupling brings. The real moments on plutonium, and their order, may be quite different, or they may vanish.", "The magnetic order is undecided, since the lowest states are too close to rank with confidence. The spins lie 7.3 Å or more apart and hardly couple, so they would be paramagnetic at all but the lowest temperatures.", "A distortion to a lower symmetry strains the crystal by up to 0.5% and shifts atoms by up to 0.01 Å, which is averaged out in the structure that is given."]}, "run_times": {"this_property": ["HSE06 single point with band energies, 2 runs (18 atoms, 18 k-points, bands at 6 k-points, spin-polarised): 4.7 to 5.1 min each on 32 vCPUs (AMD EPYC).", "PBEsol+U single point, 2 runs (18 atoms, 4 k-points, spin-polarised): 8 to 13 s each on 4 vCPUs (AMD EPYC).", "PBEsol+U search for the lowest filling of the orbitals (18 atoms, 4 k-points, spin-polarised, light settings): 49 s on 4 vCPUs (AMD EPYC).", "r²SCAN+rVV10 single point with independent-particle optics, 2 runs (18 atoms, 60 k-points, spin-polarised): 6.5 min (1 k-point for the optics, 54 empty bands) and 15 min (126 empty bands, k·p interpolation between the k-points) on 16 vCPUs (Intel Xeon).", "Together these used 11 vCPU-hours."]}}